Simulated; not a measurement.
{"formula": "ZrBe2", "space_group": "P6/mmm", "property": "dilute substitutional solute", "of": {"solute": "Ca"}, "method": {"name": "r²SCAN supercell, relaxed in a fixed cell and corrected for its strain", "program": "dft", "known_error": "In pure non-magnetic metals, plain r²SCAN missed 22 measured heats of solution by 0.13 eV on average and up to 0.5, 32 changes of volume by 0.6 Å³ and up to 3.8, with transition metals' the worst, and 18 bindings with a vacancy by 0.07 eV and up to 0.2, and all three heats at saturation were 0.3 to 0.7 eV too high; no compound was checked."}, "notes": ["One atom of Ca took the place of one of Zr or Be in a supercell of 48 atoms that repeats every 9.3 Å, and the atoms were relaxed in the fixed cell. Each of two unlike sites was calculated."], "caution": "The crystal's structure or ground state is in some doubt; see the notes after the results.", "values": {"replaces": "Zr", "heat_of_solution_from_its_element_eV": 1.98, "chemical_potential_of_the_replaced_atom_for_that_heat_from_its_element_eV": 0.0, "heat_of_solution_at_saturation_eV": 1.98, "change_of_volume_Å3_per_solute_atom": 8.0, "strongest_binding_with_a_neighbouring_vacancy_that_is_not_rare_at_that_chemical_potential_eV": null}, "structure": {"cell": {"a": 3.816, "c": 3.247}, "sites": [["Zr", "1a", 0, 0, 0], ["Be", "2d", "1/3", "2/3", 0.5]], "relaxed_in": "r²SCAN", "starting_structure": "a calculated one from the Materials Project"}, "ground_state": {"method": "r²SCAN", "program": "dft", "energy_above_hull_meV_per_atom": 23, "magnetic_order": "none"}, "notes_on_the_results": {"notes": ["With a lone vacancy of Zr, a check fails. The crystal itself has a lower form, into which the defect lets it relax. With the atom put back, the supercell of 48 atoms relaxes to 5 meV per atom under the crystal, or 0.24 eV in all. There Be has moved furthest, by 0.12 Å, and to within 0.1 Å the space group is P6_3/mmc. In a metal, so small a gain may come from the sampling of k-points. So any figure below for the binding energy is only as calculated, and doesn't count as a value.", "Its heat of solution on Zr is 1.98 eV, counted from fcc Ca (space group Fm-3m). By these energies the host lies above a mixture of other phases, and so can't grow in equilibrium. The conditions that those would set stand in for its growth, with a chemical potential, counted from the element at 0 K, of 0.00 eV for Zr. The heat would be 3.39 eV on Be. None of the compounds of Ca that were calculated would form first in that growth, so the heat at saturation is the same. The higher the heat at saturation, the less dissolves. The host lies 23 meV per atom above its competing phases of other formulas, and is taken as level with them for the chemical potentials, which is a convention: setting them by the host and some of those phases could move a heat by many times that much.", "With the Ca on Zr, relaxing moves the nearest atoms: 12 Be by 0.16 Å outwards on average; 2 Zr by 0.05 Å outwards. The Ca stays on the site, and as nearest neighbours has 12 Be at 2.88 to 2.93 Å and 2 Zr at 3.29 Å. By the cell's stress and the host's bulk modulus, each atom of Ca would swell the crystal by 8.0 Å³, or 59% of a mean atom's volume. For the fixed cell's strain, 0.02 eV has been taken off its energy there. This state has no moments, and no run started with one on the solute.", "On Be the Ca would change the volume by +16.3 Å³, and has 3 Be at 2.45 to 2.50 Å and 6 Zr at 2.92 Å.", "Its binding energy with a vacancy of Be at 2.74 Å is 0.17 eV, so they attract. There the Ca, which is on Zr, moves 0.15 Å towards the empty site. With other neighbours it is 0.08 eV for Zr at 3.25 Å and −0.02 eV for Zr at 3.82 Å. Each is counted from the solute and the vacancy in cells of their own, with every cell corrected for its strain. A lone vacancy takes 1.42 eV on Be and 4.61 eV on Zr, in the growth for which the heat of solution is given. A kind that takes over 0.3 eV more than the cheapest is rare, and its binding doesn't count. Each cell is also set against the host as that relaxes once the cell's defects are undone. Against the undistorted host, the binding of 0.17 eV would be 0.41 eV.", "With a vacancy of Zr at 3.82 Å, a check fails. The crystal itself has a lower form, into which the defect lets it relax. With the atom put back, the supercell of 48 atoms relaxes to 5 meV per atom under the crystal, or 0.23 eV in all. There Be has moved furthest, by 0.10 Å, and to within 0.1 Å the space group is P6_3/mmc. In a metal, so small a gain may come from the sampling of k-points. That bears only on the figures for a pair that doesn't count.", "No site between the atoms was calculated. Each cell was relaxed again after the Ca, or a lone vacancy's neighbour, had been pushed 0.3 Å off its place, so that no symmetry could hold it. That lowered the cell's energy by 0.21 eV for the pair with a vacancy of Zr at 3.25 Å and 0.32 eV for the lone vacancy of Zr, and the results above are for those forms. That relaxation also gained 0.07 eV for the lone Ca on Be and 0.08 eV for the lone vacancy of Be, but a later run or check failed there, so the results above leave that out. A lower form may still have been missed. Zero-point motion and the entropy of vibrations are left out.", "The remaining notes are on the crystal's structure and ground state.", "Learned potentials relaxed some other structures of this formula and put them higher, and DFT didn't calculate them, so one may still be lower."]}, "run_times": {"this_property": ["Choice of a supercell: 2 s on 16 vCPUs (AMD EPYC).", "r²SCAN single point, 30 runs: from 12 s (3 atoms, 3,920 k-points) to 10 min (47 atoms, 245 k-points, spin-polarised) on 16 vCPUs (Intel Xeon), summing to 66 min.", "r²SCAN relaxation in a fixed cell, 27 runs (3×3×3 k-mesh): from 10 s (48 atoms, 4 steps) to 2.6 min (47 atoms, spin-polarised, 7 steps) on 16 vCPUs (Intel Xeon), summing to 23 min.", "Together these used 24 vCPU-hours.", "Its runs, timed or not, include those on the perfect crystal, but not any shared ones behind its elements' energies and its competing phases."]}}